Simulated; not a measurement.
{"formula": "V5WRh2", "space_group": "Amm2", "property": "orbital make-up of the electronic states", "method": {"name": "r²SCAN, with Löwdin's projections of the states", "program": "our DFT code", "known_error": "In our tests on 61 crystals, our DFT code and VASP agreed within 0.05 eV on a centre and 1 point on a share nine times in ten, but another choice of orbitals often changes a share by 10 to 60% of itself, and typically moves a centre by 0.1 eV, or by 0.3 for an early metal's d and 0.7 for a metal's p."}, "notes": ["Our DFT code projects the states on free atoms' orbitals, made orthogonal by Löwdin's method, and our own script averages over energy, so counts and shares are approximate.", "A shell's centre is the mean energy of the middle 80% of its filled states, over all its element's atoms, and its marks are the means around their 10% and 90% points. Its count includes its share of the bonds, so a formally empty shell has one too.", "Energies are from the Fermi level, and states are counted down to −12 eV, or −17 for V 3d and W 5d. A shell may have gaps between its marks, so its centre is a mean and needn't be a level. Weight in a distant band can pull a mark far out, and the centre too.", "Densities of states are of both spins, and are converged to about 5%, except beside narrow peaks and in dips. Those at the Fermi level are averaged over about 0.1 eV, so beside a steep edge they take in its tail.", "The rest of the states lies in shells that aren't named, such as most elements' outer s, or in no orbital, as between the atoms. Most metals' empty p shells aren't projected on, so their neighbours' counts and shares take in part of that weight.", "These states are calculated without spin–orbit coupling, which would split W 5d."], "caution": "The crystal's structure or ground state is in some doubt; see the notes after the results.", "structure": {"cell": {"a": 4.217, "b": 6.059, "c": 8.537}, "sites": [["V", "2a", 0, 0, 0], ["V", "4d", 0, 0.2438, 0.2506], ["V", "4e", 0.5, 0.2392, 0.0038], ["W", "2b", 0.5, 0, 0.2555], ["Rh", "2a", 0, 0, 0.5099], ["Rh", "2b", 0.5, 0, 0.7474]], "relaxed_in": "r²SCAN", "starting_structure": "a calculated one from the Open Quantum Materials Database"}, "values": {"filled_shells": {"V 3d": {"electrons_per_atom": 3.9, "centre_eV": -2.03, "lower_mark_eV": -4.4, "upper_mark_eV": -0.5}, "W 5d": {"electrons_per_atom": 5.2, "centre_eV": -2.61, "lower_mark_eV": -4.7, "upper_mark_eV": -1.0}, "Rh 4d": {"electrons_per_atom": 8.2, "centre_eV": -3.8, "lower_mark_eV": -5.1, "upper_mark_eV": -1.8}}, "states_at_the_fermi_level_per_eV_per_atom": 0.93, "mean_states_per_eV_per_atom_in_ranges_from_the_fermi_level": {"−1.5 to 0 eV": 0.97, "−0.3 to 0 eV": 0.75, "0 to 0.3 eV": 0.97, "0 to 1.5 eV": 1.23}, "shares_at_the_fermi_level_percent": {"V 3d": 73, "Rh 4d": 17, "W 5d": 3, "the rest": 8}, "states_at_the_fermi_level_per_eV_per_atom_of_its_element": {"V 3d": 1.08, "W 5d": 0.2, "Rh 4d": 0.63}}, "ground_state": {"method": "r²SCAN", "program": "our DFT code", "energy_above_hull_meV_per_atom": 78, "magnetic_order": "ferrimagnetic", "kind_of_order_is_decided_in_this_method": false}, "notes_on_the_results": {"notes": ["Within 1.5 eV of the Fermi level the density of states, per eV and atom and averaged over about 0.1 eV, is highest (1.71) at +0.60 eV. Within 1.5 eV of the Fermi level it is lowest (0.59) at −0.55 eV.", "The remaining notes are on the crystal's structure and ground state.", "The magnetic order is undecided, since the lowest states are too close to rank with confidence. DFT often gives a metal weak moments that the real one lacks, so this one's may not be real."]}, "run_times": {"this_property": ["Our DFT code, r²SCAN single point with density of states (8 atoms, 441 k-points, 2,704-point k-mesh for the density of states, spin-polarised): 1.7 min on 16 vCPUs (Intel Xeon)."]}}